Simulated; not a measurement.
{"step": "NbI5* + H* → NbI4* + HI*", "face": "NbSi₂(10-12)", "about": "Part of a network of reactions for the thermal atomic layer deposition of NbSi2 on itself. The slab was cut from the crystal at rev-vdW-DF2's lattice (a = 4.810, c = 6.607 Å), and is 7.6 Å thick, with its lowest 52% of atoms held and Si outermost. In rev-vdW-DF2 it had the lowest surface energy, by only 1 to 3%, of 24 endings of 6 low-index faces that aren't polar, each in its smallest cell, at chemical potentials midway between those of the film's equilibria with its two neighbouring solids. In rev-vdW-DF2's tests of this slab with Cl, CO and an adatom, a finer k-mesh than the energies' moved an energy of adsorption by up to 0.006 eV (0.5%), a wider cell (where the site was the same) by 0.01 eV (1.0%), and more held layers by 0.03 eV (2.5%), where the percentages are of those energies' mean size.", "method": "Plane-wave PAW DFT in our DFT code. rev-vdW-DF2 made the structures and vibrations, from starts that learned potentials proposed, and r²SCAN+rVV10, optB88-vdW and RPBE are single points on those structures. optB88-vdW is close kin to rev-vdW-DF2, so their agreement shows little, and RPBE has no dispersion, so it binds large fragments too weakly. A star marks what is adsorbed. Each fragment is alone in its cell on a clean face, where a film that grows is crowded and rough. Energies are electronic, with no zero-point energy unless they say so. The slab is Nb27Si60, with its lowest 45 atoms held, in a cell of 1.53 nm² by 25 Å, with a dipole correction. Its k-mesh is 2×2 shifted for structures and 3×3 shifted for energies, which are extrapolated from a Gaussian smearing of 0.2 eV. Each energy had a search for lower electronic states. rev-vdW-DF2's also tested for a magnet, and the other methods have spin only where it found one. Wavenumbers are with the slab held still, so by the reduced mass the stretch of a bond to one of its atoms is too low, by up to about half where that atom is much the lighter. Reactants and products are each at their lowest found, and apart, from runs that aren't among those timed here. For a metal complex that any cycle doses, a whole silane, H2, O2, O3 and N2O, that is only among the forms in which it lands from the gas. Atoms count as bonded within 1.22 times the sum of their covalent radii plus 0.1 Å, and hollows of different stacking aren't told apart.", "search": "The learned potential PET-MAD began 36 scans and 80 guesses with the bonds half made, and refined the lowest, which it also tried at 24 other places. Another learned potential climbed from 32 copies of the lowest tops. DFT tried 1 of the lowest paths, and a lower one may exist. Moves between sites and conformers are taken to be faster than the step. One calculator jumped between all these structures, which is the likely cause of any warning on its trajectory's energy.", "known_errors": ["Against 15 barriers of small molecules on Ru, Rh, Ir and NiAl, derived from measurements (three are those of functionals that match molecular beams, one of them RPBE), the mean absolute error was 0.41 eV (46% of the mean size) in rev-vdW-DF2, 0.50 (55%) in r²SCAN+rVV10, 0.35 (39%) in optB88-vdW and 0.16 (18%) in RPBE. On average rev-vdW-DF2 put the 7 from the gas 0.56 eV (77%) too low, the 5 splittings on the surface 0.29 eV (31%) too low and the 3 recombinations 0.28 eV (22%) too high. In rev-vdW-DF2, 29 differences between them of over 0.2 eV (0.87 on average) were 58% off, and 86% had the right sign. So rev-vdW-DF2 missed our pass mark (0.2 eV and 25%, with differences under 50% off and 85% right in sign). RPBE met it. Trends between faces are barely tested. No measured case had a halogen, a precursor or a large ligand, or was on Mo or a silicide.", "In all 26 whole reactions that were checked against tabulated enthalpies (of metal halides, carbonyls and RuO₄), all four methods put the way from the gaseous precursor to the film too far uphill, by a mean 1.6 to 1.9 eV a molecule (47% to 57% of the mean size). Their spread doesn't show this error, and how it's shared among the steps is unknown.", "A random 162 steps were searched again on PET-MAD alone, about three times as hard and from another seed. In rev-vdW-DF2 its top was over 0.1 eV lower (about 14% of a typical barrier) in 24, and that much higher in 11. Only 10 of the lower ones were converged saddles that lead to the products, and those were at most 0.5 eV lower.", "As a test of the program alone, VASP made r²SCAN+rVV10 single points on the same structures for 1099 steps of smaller fragments without spin. Its barriers differed from our DFT code's by a mean 0.004 eV (0.6% of their mean size), and by at most 0.03."], "outcome": "The top is a saddle that was converged on DFT's forces, with a negative curvature along its mode. DFT relaxations from its two sides gave the structures before and after it. Those could stop at 0.05 eV/Å, so either may be a shelf and no true minimum.", "top_above_the_reactants_eV": {"rev-vdW-DF2": 1.39, "r²SCAN+rVV10": 1.46, "optB88-vdW": 1.37, "RPBE": 1.47, "range": "0.10 eV, 7% of their mean size (0.09 eV without RPBE)"}, "reaction_energy_eV": {"rev-vdW-DF2": 0.33, "r²SCAN+rVV10": 0.08, "optB88-vdW": 0.37, "RPBE": 0.38, "range": "0.30 eV, 103% of their mean size (0.29 eV without RPBE)", "signs": "agree"}, "rates": {"about": "By transition-state theory, at kT/h over the highest in free energy of the top and the two sides, with no tunnelling, diffusion or count of equivalent paths. Where two fragments meet, a constant is per site, and is to be multiplied by both coverages. The adsorbate's atoms vibrate harmonically on a rigid slab, with imaginary modes and those under 50 cm⁻¹ raised to that, which understates the entropy of what is loosely bound.", "°C": [200, 300, 400], "forward": {"rev-vdW-DF2_zero_point_change_to_the_top_eV": -0.06, "rev-vdW-DF2_prefactor_over_the_top_at_300_°C_per_s": "1.2e+13", "log10_rate_constant_per_s": {"rev-vdW-DF2": [-1.2, 1.3, 3.1], "r²SCAN+rVV10": [-2.0, 0.7, 2.6], "optB88-vdW": [-0.9, 1.6, 3.3], "RPBE": [-2.0, 0.7, 2.6], "range": [1.1, 0.9, 0.7], "range_without_RPBE": [1.1, 0.9, 0.7]}}, "backward": {"rev-vdW-DF2_zero_point_change_to_the_top_eV": -0.03, "rev-vdW-DF2_prefactor_over_the_top_at_300_°C_per_s": "2.1e+12", "log10_rate_constant_per_s": {"rev-vdW-DF2": [1.3, 3.3, 4.6], "r²SCAN+rVV10": [-2.0, 0.5, 2.2], "optB88-vdW": [2.0, 3.9, 5.1], "RPBE": [1.1, 3.0, 4.4], "range": [4.0, 3.4, 2.9], "range_without_RPBE": [4.0, 3.4, 2.9]}}}, "in_rev-vdW-DF2": {"apart": {"NbI5*": "Nb to 2 Nb and 4 Si; I to 1 Nb and 1 Si; I to 1 Nb; I to 1 Si (×2)", "H*": "H to 1 Nb and 1 Si", "NbI4*": "Nb to 2 Nb and 4 Si; I to 1 Nb and 1 Si (×2); I to 1 Si; I to 1 Nb", "HI*": "I to 1 Nb"}, "along_the_path": {"before": {"eV_against_the_top_on_the_structures_mesh": -0.75, "parting_Nb1–I2_Å": 2.89, "forming_I2–H7_Å": 3.04, "bonded": "Nb to 3 Nb and 2 Si; I to 1 Si; I to 2 Nb and 1 Si; I to 1 Nb (×2); H to 1 Nb and 1 Si"}, "top": {"eV_against_the_top_on_the_structures_mesh": 0.0, "parting_Nb1–I2_Å": 3.67, "forming_I2–H7_Å": 1.71, "bonded": "Nb to 3 Nb and 2 Si; I to 2 Nb and 1 Si; I to 1 Nb (×2)"}, "after": {"eV_against_the_top_on_the_structures_mesh": -1.05, "parting_Nb1–I2_Å": 7.16, "forming_I2–H7_Å": 1.68, "bonded": "Nb to 3 Nb and 3 Si; I to 2 Nb and 2 Si; I to 1 Nb; I to 1 Nb and 1 Si; I to 1 Si"}}, "at_the_top": {"bonds_to_the_slab_Å": {"Nb1–Si(s)": [2.5, 2.53], "Nb1–Nb(s)": [3.38, 3.49, 3.63], "I3–Si(s)": [2.95], "I3–Nb(s)": [2.97, 3.05], "I4–Nb(s)": [2.89], "I5–Nb(s)": [2.94]}, "own_bonds_Å": {"Nb1–I3": 3.05, "Nb1–I4": 2.9, "Nb1–I5": 2.9, "Nb1–I6": 2.82, "I2–H7": 1.71}, "bader_charge_e": -0.49, "bader_charges_e": {"Nb1": 1.12, "I2": -0.01, "I3": -0.34, "I4": -0.36, "I5": -0.38, "I6": -0.45, "H7": -0.08}, "work_function_eV": {"clean": 4.98, "with_it": 5.1}, "d_band_centre_of_the_bonded_atoms_when_clean_eV": 0.62, "largest_move_of_a_slab_atom_Å": 0.25, "wavenumbers_cm-1": "45i 23 32 38 39 50 62 65 76 76 82 97 106 110 116 160 179 189 301 329 1541", "structure_Å": "Nb1 0.00 0.00 1.41; I2 -3.20 1.20 2.75; I3 -1.73 -2.51 1.59; I4 2.73 -0.56 2.20; I5 0.99 2.70 1.81; I6 -0.29 -0.14 4.22; H7 -4.11 1.71 1.40; Nb(s) 1.31 2.29 -1.08; Nb(s) -1.90 -1.24 -1.09; Nb(s) 2.74 -0.54 -0.69; Si(s) -1.25 1.31 -0.35; Si(s) 0.55 -1.85 -0.17; Nb(s) -0.55 -4.14 -0.69"}}, "notes": ["Past the top further bonds part, to give NbI3* + HI* + I*, so the path doesn't end at the equation's products, and any backward rate follows only from detailed balance."], "doubts": ["Some of these results are doubtful; see the notes after them."], "notes_on_the_results": {"doubts": ["NbI4* moves an atom of the slab by 0.95 Å, so it doesn't simply lie on the face as that was cut."]}, "run_times": ["a search for a fragment's poses with the learned potential PET-MAD (93 atoms): 840 s on 16 vCPUs (AMD EPYC).", "a search for a step's saddles with the learned potential PET-MAD (94 atoms): 4,518 s on 16 vCPUs (AMD EPYC).", "rev-vdW-DF2 search for a saddle and its ends in our DFT code, with the learned potential PET-MAD choosing the steps, 2 runs (94 atoms): 964 to 1,504 s each on 16 vCPUs (AMD EPYC, Intel Xeon).", "rev-vdW-DF2 relaxation of a slab in our DFT code (87 atoms): 33 s on 16 vCPUs (AMD EPYC).", "rev-vdW-DF2 single point on a slab in our DFT code, with a search for lower electronic states, 3 runs (87 to 94 atoms): 16 to 253 s each on 16 vCPUs (AMD EPYC).", "r²SCAN+rVV10 single point on a slab in our DFT code, with a search for lower electronic states, 2 runs (87 to 94 atoms): 89 to 150 s each on 16 vCPUs (AMD EPYC).", "optB88-vdW single point on a slab in our DFT code, with a search for lower electronic states, 2 runs (87 to 94 atoms): 48 to 113 s each on 16 vCPUs (AMD EPYC, Intel Xeon).", "RPBE single point on a slab in our DFT code, with a search for lower electronic states, 2 runs (87 to 94 atoms): 24 to 64 s each on 16 vCPUs (AMD EPYC, Intel Xeon).", "searches for saddles and their ends with a learned potential, and not DFT (94 atoms): 29 s on one shared H100.", "rev-vdW-DF2 force constants of an adsorbate by finite differences in our DFT code, 2 runs (94 atoms): 243 to 374 s each on 16 vCPUs (AMD EPYC)."]}